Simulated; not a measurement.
{"formula": "SrYAgTeSe2", "space_group": "Cmcm", "property": "electric field gradients and quadrupole couplings", "method": {"name": "r²SCAN+rVV10", "program": "dft", "known_error": "In our tests on 74 crystals, 83 quadrupole couplings of various elements lay typically 10% from the measured ones, and within 25% four times in five, though small ones can be far off."}, "notes": ["The gradients are for atoms at rest. Vzz is the tensor's principal value of largest size. A coupling is the size of eQVzz/h, for the isotope's tabulated quadrupole moment Q (Stone, IAEA, INDC(NDS)-0833, 2021).", "Spin–orbit coupling is left out, which can move the gradients at and beside Te. In our tests it moved some heavy elements' by next to nothing, and Bi's in Bi₂Se₃ by over half.", "The remaining notes are on the crystal's structure and ground state.", "r²SCAN+rVV10 puts Cu's and Ag's filled d levels too high, so such a compound's gap is typically 0.6 to 1.1 eV too narrow, and can close.", "With spin–orbit coupling a gap in r²SCAN+rVV10 is usually too narrow, so it needn't be nearer the real one than the gap without."], "caution": "Some of these results are doubtful; see the notes after them.", "structure": {"cell": {"a": 4.195, "b": 14.216, "c": 11.158}, "sites": [["Ag", "4c", 0, 0.4761, 0.25], ["Sr", "4c", 0, 0.7788, 0.25], ["Y", "4a", 0, 0, 0], ["Te", "4c", 0, 0.1014, 0.25], ["Se", "8f", 0, 0.3667, 0.0613]], "relaxed_in": "r²SCAN+rVV10", "starting_structure": "a calculated one from the Open Quantum Materials Database"}, "values": {"sites": {"Ag": {"Vzz_1e21_V_per_m2": 3.67, "asymmetry": 0.13}, "Sr": {"Vzz_1e21_V_per_m2": -2.7, "asymmetry": 0.48, "Vzz_axis": "along a", "isotope": "87Sr", "quadrupole_coupling_size_MHz": 19.9, "highest_NQR_line_MHz": 3.26}, "Y": {"Vzz_1e21_V_per_m2": 3.5, "asymmetry": 0.2}, "Te": {"Vzz_1e21_V_per_m2": 10.2, "asymmetry": 0.88}, "Se": {"Vzz_1e21_V_per_m2": 10.5, "asymmetry": 0.32}}}, "ground_state": {"method": "r²SCAN+rVV10", "program": "dft", "energy_above_hull_meV_per_atom": 77, "magnetic_order": "none"}, "notes_on_the_results": {"notes": ["Where the asymmetry is near 1, Vzz's sign and axis say little."]}, "run_times": {"this_property": ["r²SCAN+rVV10 single point with electric field gradients (12 atoms, 108 k-points): 33 s on 4 vCPUs (AMD EPYC)."]}}